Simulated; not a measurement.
{"title": "HF splitting its H–F bond, from starts over Zn and O, on bare amorphous InGaZnO₄", "sort": "an etchant's dissociation", "process": "chemical etching, by neutral molecules or atoms in a vacuum, with no ions, light or solvent", "equation": "the surface + HF(g) → F (on 1 Zn) + H (on 1 O)", "notation": "A star marks an atom that is bound to the rest of the solid, a dot a dangling bond, and (g) one molecule or atom in the gas.", "surface": "bare amorphous InGaZnO₄.", "molecules": ["HF, hydrogen fluoride"], "series": [{"series": "A molecule parts over two of the surface's atoms (the proton's relay: none; the surface: bare amorphous InGaZnO₄; the atoms to which its halves are drawn: Zn and O)", "what_changes": "the etchant", "here": "HF"}, {"series": "A molecule parts over two of the surface's atoms (the etchant: HF; the proton's relay: none; the atoms to which its halves are drawn: a cation and O)", "what_changes": "the surface and its site", "here": "bare amorphous InGaZnO₄; Zn and O"}, {"series": "A molecule parts over two of the surface's atoms (the etchant: HF; the proton's relay: none; the surface: bare amorphous InGaZnO₄; the atoms to which its halves are drawn: Zn and O; the earlier steps' gas: HF)", "what_changes": "the number of earlier steps on that atom", "here": "0"}], "method": {"slab": "The slab was cut from a glass that the learned potential PET-MAD-S 1.6 quenched from the melt, and that r²SCAN+rVV10 relaxed to zero stress. Its lower part is held, and carries three split water molecules. That potential placed the water, and annealed the slab, and r²SCAN+rVV10 then chose among several forms. For this record DFT relaxed all but the 49 held atoms of the slab's 93 (Ga₁₂In₁₂Zn₁₂H₆O₅₁), in a periodic cell of 10.83 by 10.76 Å at 88° (1.16 nm²) that is 25 Å high.", "dft": "Plane-wave PAW DFT, with a cutoff of 570 eV (around which the plane waves fade out), the Γ point alone, Gaussian smearing of 0.01 eV and a dipole correction. Each gas is one molecule in a box, at the same cutoff. Structures were converged on r²SCAN+rVV10's own forces, to 0.03 eV/Å unless a doubt says otherwise, by our optimiser, in which a learned potential only chooses the next point. Each energy is then a single point with a search for lower electronic states, magnetic ones included. The values in HSE06-D3(BJ), rev-vdW-DF2, RPBE and ωB97M-V are such single points on r²SCAN+rVV10's structures, and not those methods' own minima or saddles. RPBE has no dispersion term, so can put a state that dispersion binds, as it does a large adsorbed molecule, far too high.", "search": "Paths were searched with the potential PET-MAD (PET-MAD-S 1.6, learned from r²SCAN without spin), with D3(BJ) added. From 7 choices of reacting atoms it relaxed 123 poses with the bonds half made, tried to climb from 18 of them to saddles, and drove the bonds from 10 other starts, and found 15 paths, repeats included. The choices were of these sorts: over two bonded atoms; over two atoms that aren't bonded. One of the lowest paths was then tried in DFT. A lower path, or another reaction altogether, may exist. Any barrier between the gas and the path's start wasn't searched for in DFT. Beside those counts, a second search from 33 new starts, with another learned potential, offered DFT two further paths. DFT also relaxed an adsorbed form that an earlier search had met on this surface, for this step or another. That gave the adsorbed complex.", "zero_point_terms": "They are harmonic, from the vibrations of 9 atoms at and around the reacting bonds, with all the others held."}, "known_errors": ["This sort of step hasn't been checked against measurements. Where 17 saddles from the same search were set against experiments, mostly for small molecules on silicon and metals, r²SCAN+rVV10's energy from the gas was off by 0.38 eV on average (70% of their mean size), and too low in 16.", "In a random 44 steps with a whole barrier, a harder search from another seed moved that by a mean 0.04 eV (3%), and lowered no highest saddle by over 0.05 eV, but in two it found only a barrier 0.3 or 0.5 eV (5 or 48%) higher. Of eight with a partial or stray path, it lowered one by 1.05 eV (75% of those barriers' mean). Of 11 with no barrier, it gave a saddle in one. ", "Energies are electronic ones, extrapolated to no smearing, with no zero-point, thermal or entropy terms and no spin–orbit coupling. They hold for this slab and coverage, and the slab's size wasn't varied for this case."], "doubts": ["This is one patch of 1.2 nm² of one glass, whose sites differ from each other and from other patches'."], "reacting_bonds": {"mechanism_searched": "The molecule's F is drawn towards Zn, but may end elsewhere. Its H is drawn towards O, but may end elsewhere.", "site_and_mechanism": "over two atoms that aren't bonded", "bonds_to_break": ["F94–H95"], "pairs_that_the_search_drew_together": ["Zn62–F94", "O66–H95"]}, "outcome": "No barrier was found along this path. DFT followed it downhill to the reacted state. It starts 0.31 eV below the reactants apart, with the gas's nearest atom 2.3 Å from one of the surface's. The gas can also stay whole, as the adsorbed complex, and the barrier from that is unknown. The lowest product found is F (on 1 Ga and 1 In and 1 Zn) + H (on 1 O).", "values": [{"quantity": "barrier from the path's start to its end", "definition": "No saddle was found, in r²SCAN+rVV10. The other methods didn't test that.", "eV": {"r²SCAN+rVV10": 0.0}}, {"quantity": "adsorption energy", "definition": "The energy of the adsorbed complex less that of the reactants apart. It's negative where the gas binds, before it reacts. Only places near the reacting sites were searched.", "eV": {"r²SCAN+rVV10": -0.87, "HSE06-D3(BJ)": -0.75, "rev-vdW-DF2": -0.71, "RPBE": -0.35, "ωB97M-V": -0.79}, "agreement": "The slab's 4 methods with dispersion agree on the sign, and span 0.16 eV, or 18% of r²SCAN+rVV10's value. RPBE, without dispersion, has the same sign as r²SCAN+rVV10.", "zero_point_term_to_add_eV": {"r²SCAN+rVV10": 0.05}}, {"quantity": "reaction energy", "definition": "The energy of the path's end less that of the reactants apart. It's negative where the step releases energy. The product is the minimum in which this path ends, and may not be the lowest.", "eV": {"r²SCAN+rVV10": -1.73, "HSE06-D3(BJ)": -1.61, "rev-vdW-DF2": -1.49, "RPBE": -1.19, "ωB97M-V": -1.7}, "agreement": "The slab's 4 methods with dispersion agree on the sign, and span 0.24 eV, or 14% of r²SCAN+rVV10's value. RPBE, without dispersion, has the same sign as r²SCAN+rVV10.", "zero_point_term_to_add_eV": {"r²SCAN+rVV10": 0.1}}, {"quantity": "reaction energy to the lowest product found", "definition": "The energy of the same bond's splitting, to the lowest product found, which another step's search on this surface had reached, and DFT relaxed again here. No path to that product was calculated. This case's series take this value. In it Zn73 is bonded to O61, O69, F94 and O80; O82 is bonded to H95, Ga84 and In63; F94 is bonded to Zn73, In31 and Ga84; H95 is bonded to O82. r²SCAN+rVV10 chose that product, and in RPBE the record's other one is lower.", "eV": {"r²SCAN+rVV10": -2.01, "HSE06-D3(BJ)": -1.72, "rev-vdW-DF2": -1.58, "RPBE": -0.92, "ωB97M-V": -1.98}, "agreement": "The slab's 4 methods with dispersion agree on the sign, and span 0.43 eV, or 21% of r²SCAN+rVV10's value. RPBE, without dispersion, has the same sign as r²SCAN+rVV10."}], "states": {"about": "All of these are r²SCAN+rVV10's, unless a key names another method. An atom's number is its place in the cell, and a bonded neighbour is any atom within about 1.3 times the sum of the covalent radii, which at a saddle can be a mere contact. Energies count from the surface before the step, with any arriving gas far away. Stiff vibrations are the harmonic ones above 1300 cm⁻¹, of the atoms around the reacting bonds alone. A slab's gap and edges are those of the whole thin slab at its k-points, surface states and underside included, so they aren't the material's own. Where a molecule has no bound empty level, its LUMO is a state of its box. The dipole is the whole cell's, and is positive where its positive end is on top.", "in_order": [{"state": "the surface before the step", "is": "a minimum", "bonded_neighbours_Å": {"Zn62": "O74 1.87, O71 1.90, O80 1.94", "O66": "Ga81 1.82, Ga83 1.82"}, "bader_charges_e": {"Zn62": 1.28, "O66": -1.22}, "gap_eV": {"r²SCAN+rVV10": 1.96, "HSE06-D3(BJ)": 3.04}, "band_edges_from_the_vacuum_eV": {"r²SCAN+rVV10": {"highest_filled": -7.24, "lowest_empty": -5.28}, "HSE06-D3(BJ)": {"highest_filled": -8.02, "lowest_empty": -4.99}}, "dipole_e_Å": -1.18}, {"state": "the arriving gas", "is": "a molecule of HF", "lengths_Å": {"F94–H95": 0.92}, "stiff_vibrations_per_cm": [4095], "bonded_neighbours_Å": {"F94": "H95 0.92", "H95": "F94 0.92"}, "bader_charges_e": {"F94": -0.72, "H95": 0.72}, "homo_lumo_gap_eV": {"r²SCAN+rVV10": 9.73, "HSE06-D3(BJ)": 10.74}}, {"state": "the adsorbed complex", "is": "a minimum off the path, the lowest that was found with the gas whole, which may lie at another site", "energy_eV": -0.87, "lengths_Å": {"F94–H95": 1.0, "F94–Zn62": 2.15, "H95–O74": 1.55}, "stiff_vibrations_per_cm": [2678], "bonded_neighbours_Å": {"Zn62": "O71 1.90, O80 1.95, O74 1.96, F94 2.15", "O74": "Ga70 1.86, Zn62 1.96, In64 2.19", "F94": "H95 1.00, Zn62 2.15", "H95": "F94 1.00"}, "bader_charges_e": {"Zn62": 1.32, "O74": -1.3, "F94": -0.76, "H95": 0.73, "sum over the atoms from the gas": -0.04}, "gap_eV": {"r²SCAN+rVV10": 2.03, "HSE06-D3(BJ)": 3.13}, "dipole_e_Å": -1.27}, {"state": "the path's start", "is": "no minimum, but the point from which DFT's free relaxation began, as the potential's search placed it", "energy_eV": -0.31, "lengths_Å": {"F94–H95": 0.93, "Zn62–F94": 4.2, "O66–H95": 2.34}}, {"state": "the path's end", "is": "a minimum", "energy_eV": -1.73, "lengths_Å": {"F94–H95": 1.65, "Zn62–F94": 1.89, "O66–H95": 1.0}, "stiff_vibrations_per_cm": [3160], "bonded_neighbours_Å": {"Zn62": "F94 1.89, O74 1.89, O71 2.01, O80 2.09", "O66": "H95 1.00, Ga81 1.93, Ga83 1.95", "F94": "Zn62 1.89", "H95": "O66 1.00"}, "bader_charges_e": {"Zn62": 1.36, "O66": -1.25, "F94": -0.78, "H95": 0.66, "sum over the atoms from the gas": -0.13}, "gap_eV": {"r²SCAN+rVV10": 1.98, "HSE06-D3(BJ)": 3.08}, "dipole_e_Å": -1.13}]}, "structures": {"about": "Positions in Å of the reacting groups and the atoms that hold them, with the vacuum along +z. The minima and saddles are r²SCAN+rVV10's. The slab is periodic in its plane, so two bonded atoms may be printed a cell apart.", "the path's start": "Zn62 9.04 0.14 15.46; O66 7.23 -2.78 17.06; O71 7.18 -0.11 15.21; O74 9.40 1.97 15.39; O80 10.36 -1.16 14.87; Ga81 8.32 -3.91 16.13; Ga83 6.75 -1.85 15.55; F94 8.76 -1.28 19.41; H95 8.12 -1.81 19.00", "the path's end": "Zn62 9.09 0.11 15.83; O66 7.21 -2.78 17.03; O71 7.20 -0.07 15.19; O74 9.40 1.92 15.39; O80 10.41 -1.15 14.81; Ga81 8.37 -3.97 16.05; Ga83 6.75 -1.79 15.42; F94 9.12 -1.10 17.29; H95 7.87 -2.16 17.46"}, "run_times": ["search for the step's paths with the learned potential PET-MAD and D3(BJ) (95 atoms): 2,186 s on 16 vCPUs (AMD EPYC).", "starts for a second search with the learned potential PET-MAD and D3(BJ) (95 atoms): 330 s on 8 vCPUs (AMD EPYC).", "searches for saddles and their ends with a learned potential, and not DFT (95 atoms): 38 s on one shared H100.", "single points on a second search's paths with the learned potential PET-MAD and D3(BJ) (95 atoms): 109 s on 4 vCPUs (AMD EPYC).", "r²SCAN+rVV10 relaxation, with the learned potential PET-MAD choosing the steps, 6 runs (93 to 95 atoms): 27 to 317 s each on 16 vCPUs (AMD EPYC, Intel Xeon, Intel Xeon 6975P-C).", "r²SCAN+rVV10 single point, with a search for lower electronic states, 8 runs (93 to 95 atoms): 43 to 90 s each on 16 vCPUs (AMD EPYC, AMD EPYC 9755, Intel Xeon).", "r²SCAN+rVV10 relaxation of a molecule in the DFT code, with the learned potential PET-MAD choosing the steps (2 atoms): 11 s on 8 vCPUs (AMD EPYC).", "r²SCAN+rVV10 single point of a molecule in the DFT code, with a search for lower electronic states (2 atoms): 17 s on 8 vCPUs (AMD EPYC).", "r²SCAN+rVV10 search for saddles and their ends in the DFT code, with the learned potential PET-MAD choosing the steps (95 atoms): 251 s on 16 vCPUs (AMD EPYC).", "rev-vdW-DF2 single point, with a search for lower electronic states, 2 runs (93 to 95 atoms): 30 to 66 s each on 16 vCPUs (AMD EPYC, Intel Xeon).", "RPBE single point, with a search for lower electronic states, 2 runs (93 to 95 atoms): 24 to 31 s each on 16 vCPUs (AMD EPYC, Intel Xeon).", "HSE06-D3(BJ) single point, with a search for lower electronic states (95 atoms): 19 s on one H100.", "ωB97M-V single point, with a search for lower electronic states (95 atoms): 49 s on one H100.", "rev-vdW-DF2 single point of a molecule in the DFT code, with a search for lower electronic states (2 atoms): 9 s on 8 vCPUs (AMD EPYC).", "RPBE single point of a molecule in the DFT code, with a search for lower electronic states (2 atoms): 6 s on 8 vCPUs (AMD EPYC).", "HSE06-D3(BJ) single point of a molecule in the DFT code, with a search for lower electronic states (2 atoms): 12 s on 8 vCPUs (AMD EPYC).", "ωB97M-V single point of a molecule in the DFT code, with a search for lower electronic states (2 atoms): 30 s on 8 vCPUs (AMD EPYC).", "HSE06-D3(BJ) single point, with a search for lower electronic states (93 atoms): 22 s on one H200.", "ωB97M-V single point, with a search for lower electronic states (93 atoms): 20 s on one H200.", "rev-vdW-DF2 single points on 2 structures in the DFT code, with a search for lower electronic states (95 atoms): 139 s on 16 vCPUs (AMD EPYC 9755).", "RPBE single points on 2 structures in the DFT code, with a search for lower electronic states (95 atoms): 109 s on 16 vCPUs (AMD EPYC 9755).", "HSE06-D3(BJ) single points on 2 structures in the DFT code, with a search for lower electronic states (95 atoms): 34 s on one H100.", "ωB97M-V single points on 2 structures in the DFT code, with a search for lower electronic states (95 atoms): 73 s on one H100.", "r²SCAN+rVV10 force constants by finite differences in the DFT code, 3 runs (93 to 95 atoms): 295 to 795 s each on 16 vCPUs (AMD EPYC, AMD EPYC 9755, Intel Xeon).", "r²SCAN+rVV10 force constants by finite differences in the DFT code (2 atoms): 25 s on 8 vCPUs (AMD EPYC)."]}